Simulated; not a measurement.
{"formula": "GaAl7N8", "space_group": "Cm", "property": "point defect", "of": {"defect": "N on Al's site", "site": ["Al", "4b", 0.2511, 0.2502, 0.5007]}, "method": {"name": "HSE06 supercell at one k-point, with the atoms relaxed from where r²SCAN left them after a search in PBEsol, and corrected for its size, with r²SCAN's changes of energy in a larger supercell of 128 atoms", "program": "VASP 6.6.1, with our DFT code for the band gap and the permittivities, and pydefect 0.10.1 for the correction", "known_error": "This sort of defect wasn't checked systematically, but donors' levels deeper than 0.1 eV were 0.3 eV from measured ones on average, and anion vacancies' 0.5 eV; those tests had no larger supercell and no relaxation in the hybrid."}, "notes": ["Only the nearest neighbours are listed, so longer bonds may be left out. An element's sites are numbered in the order in which the structure lists them.", "The remaining notes are on the crystal's structure and ground state.", "The gap in r²SCAN is typically 20 to 30% too narrow, by our tests."], "caution": "Some of these results are doubtful; see the notes after them.", "structure": {"cell": {"a": 10.018, "b": 6.231, "c": 7.364, "beta": 132.88}, "sites": [["Ga", "2a", 0, 0, 0], ["Al", "2a", 0.0854, 0, 0.6667], ["Al", "2a", 0.5012, 0, 0.0005], ["Al", "2a", 0.5827, 0, 0.666], ["Al", "4b", 0.2511, 0.2502, 0.5007], ["Al", "4b", 0.3348, 0.2494, 0.1681], ["N", "2a", 0.3109, 0, 0.0007], ["N", "2a", 0.3929, 0, 0.6667], ["N", "2a", 0.8053, 0, 1], ["N", "2a", 0.8928, 0, 0.6602], ["N", "4b", 0.0613, 0.2506, 0.5007], ["N", "4b", 0.1471, 0.2547, 0.1709]], "relaxed_in": "r²SCAN", "starting_structure": "an ordered model of a disordered alloy, made by putting other elements into a structure from the Materials Project or the Crystallography Open Database and relaxing it with the learned potential PET-OMat"}, "values": {"host_band_gap_eV": 5.23, "stable_charges": [2, 1, 0, -1, -2, -3, -4], "transition_levels": [{"charges": "+2/+1", "above_valence_band_eV": 1.16, "below_conduction_band_eV": 4.07}, {"charges": "+1/0", "above_valence_band_eV": 2.25, "below_conduction_band_eV": 2.98}, {"charges": "0/-1", "above_valence_band_eV": 2.8, "below_conduction_band_eV": 2.43}, {"charges": "-1/-2", "above_valence_band_eV": 3.87, "below_conduction_band_eV": 1.36}, {"charges": "-2/-3", "above_valence_band_eV": 4.0, "below_conduction_band_eV": 1.23}, {"charges": "-3/-4", "above_valence_band_eV": 5.16, "below_conduction_band_eV": 0.07}], "capture_of_a_carrier": {"charge_before": -1, "captures": "hole", "zero_phonon_line_eV": 2.8, "relaxation_energy_eV": 1.31, "mean_phonon_energy_meV": 72, "huang_rhys_factor": null, "classical_barrier_to_nonradiative_capture_eV": 0.42, "emission_peak_if_radiative_eV": 1.49, "emission_width_at_300_K_eV": 0.77}}, "ground_state": {"method": "r²SCAN", "program": "our DFT code", "energy_above_hull_meV_per_atom": 3, "magnetic_order": "none"}, "notes_on_the_results": {"notes": ["Charges from +2 to −4 were calculated, in a supercell of 64 atoms whose images lie 9.6 Å apart. There, at one mean-value k-point, away from Γ, VASP relaxed 111 defect structures with PBEsol, and then, with r²SCAN, the best at each charge that the defect held. A relaxation stops, often at its first step in the second functional, once it is predicted to gain under 4 meV more in the first or 8 meV in the second, and that gain is counted. One that runs out of steps may have up to 50 meV left. The size correction (after Kumagai and Oba) uses a static permittivity of 7.9 to 9.2 by axis. Each of three sites of Al had its own search through the charges. The numbers here are for the site Al4, on which the defect costs least in r²SCAN, to within 0.05 eV, at a charge of 0. Of the five sites that Al has, only three were calculated.", "VASP then relaxed the perfect cell and seven of the defect's structures in HSE06, on the same lattice. The perfect cell's atoms moved by up to 0.01 Å, which gained 0.01 eV, and the defect's structures were given the same moves beforehand. The valence-band top is the perfect cell's highest level, moved by r²SCAN's step from its k-point to the true top, and the gap of 5.2 eV is HSE06's by our DFT code.", "With r²SCAN, VASP also relaxed the states that are stable or nearly so in a larger supercell, of 128 atoms whose images lie 11.8 Å apart, and corrected them likewise. That changed their energies by +0.11 eV at +2, +0.05 eV at +1, +0.08 eV at 0, +0.20 eV at −1, +0.19 eV at −2, +0.27 eV at −3 and +0.43 eV at −4. HSE06 wasn't run in that cell, and its energies at those charges are given the same changes. A still larger cell might move a level by up to as much again, either way.", "As the Fermi level rises through the gap, the defect's charge goes from +2 to +1, then 0, then −1, then −2, then −3, then −4. (+2/+1) lies 1.16 eV above the valence-band top and 4.07 eV below the conduction-band bottom. (+1/0) lies 2.25 eV above the valence-band top and 2.98 eV below the conduction-band bottom. (0/−1) lies 2.80 eV above the valence-band top and 2.43 eV below the conduction-band bottom. (−1/−2) lies 3.87 eV above the valence-band top and 1.36 eV below the conduction-band bottom. (−2/−3) lies 4.00 eV above the valence-band top and 1.23 eV below the conduction-band bottom. (−3/−4) lies 5.16 eV above the valence-band top and 0.07 eV below the conduction-band bottom.", "Counting from the valence-band top, the study from r²SCAN's energies, in the same gap, has (+2/+1) at 1.08 eV; (+1/0) at 2.38 eV; (0/−1) at 2.77 eV; (−1/−3) at 3.93 eV.", "At a charge of +2, it has 4 N at 1.54 to 1.57 Å, where Al had 4 N at 1.89 Å. At a charge of +1, with one unpaired electron and 79% of the atoms' spin on two N, it has 3 N at 1.49 Å, where Al had 4 N at 1.89 Å, and lies 0.3 Å off the site. At a charge of 0, it has 3 N at 1.54 Å, where Al had 4 N at 1.89 Å, and lies 0.9 Å off the site. At a charge of −1, with one unpaired electron and 70% of the atoms' spin on one N, it has 2 N at 1.45 Å, where Al had 4 N at 1.89 Å, and lies 0.9 Å off the site. At a charge of −2, it has 2 N at 1.58 Å, where Al had 4 N at 1.89 Å, and lies 1.0 Å off the site.", "The defect's own relaxation in HSE06 gained 0.01 eV at +2, 0.02 eV at +1, 0.01 eV at 0, 0.04 eV at −1, 0.01 eV at −2, 0.02 eV at −3 and 0.01 eV at −4.", "At a charge of −1 the defect can capture a hole from the valence-band top, which frees 2.80 eV. The atoms then move, by 4.7 amu^½ Å in mass-weighted distance, and give 1.31 eV to phonons, so the emission peaks at 1.49 eV. Of that relaxation, 0.23 eV is the correction for the cell's size, mostly for the ions' polarisation beyond it. The motion and its forces are only those within the cell. By the forces that set off that motion, the phonons' mean energy is 72 meV, and so the Huang–Rhys factor is 18. That makes the band 0.72 eV wide at half its height in the cold, and 0.77 eV at 300 K. The two states' parabolas cross 0.42 eV up, which is the classical barrier to capture without light. Any error in HSE06's gap passes into these energies. Stiff modes rule the phonons' mean energy, and far softer ones the atoms' motion, so that Huang–Rhys factor can't be trusted. In our one test, HSE06 put the emission of C in GaN 0.6 eV too low.", "That near the conduction-band bottom, and at so high a charge, (−3/−4) may not lie in the gap at all, given the error of the correction for the cell's size.", "The levels on the other sites are only for information, and are from r²SCAN's energies in the first supercell, counted from HSE06's valence-band top. On Al5 it costs as much in mid-gap, and has (+2/+1) at 1.07 eV; (+1/0) at 2.32 eV; (0/−1) at 2.72 eV; (−1/−3) at 3.79 eV; (−3/−4) at 5.01 eV. On Al1 it costs 0.13 eV more in mid-gap, and has (+2/+1) at 1.15 eV; (+1/0) at 2.26 eV; (0/−1) at 2.71 eV; (−1/−3) at 3.76 eV; (−3/−4) at 5.10 eV.", "The charge −2 is stable by only 0.06 eV, which is within this method's error, so it may not be stable at all. HSE06 often makes so wide a gap too narrow, by a few tenths of an eV or, in the widest, by over 2 eV, so levels may lie further from one edge or both than is given, and one just inside the true gap may be missed."]}, "run_times": {"this_property": ["Our DFT code, r²SCAN single point (16 atoms, 63 k-points): 11 s on 4 vCPUs (Intel Xeon Platinum 8259CL).", "Our DFT code, HSE06 single point (16 atoms, 32 k-points): 27 s on 16 vCPUs (Intel Xeon).", "Our DFT code, r²SCAN single point with band energies (16 atoms, 108 k-points, bands at 4 k-points): 22 s on 4 vCPUs (Intel Xeon Platinum 8259CL).", "Our DFT code, r²SCAN DFPT Γ-point phonons, permittivity and Born charges with their ground state (16 atoms, 63 k-points, 63-point k-mesh for the density and further k-points of its own for the field's response): 81 s on 4 vCPUs (Intel Xeon 6975P-C).", "pydefect, finite-size charge corrections, 117 runs: 1 to 5 s each on 4 vCPUs, summing to 3.9 min.", "Its runs, timed or not, include those on the perfect crystal, and the semilocal search for the defect's structures."]}}